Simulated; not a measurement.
{"formula": "Cu3P2Se8", "space_group": "P-3m1", "property": "magnetic ground state among collinear orders", "method": {"name": "r²SCAN+rVV10", "program": "dft", "known_error": "On insulators without a U in our tests, it told rightly whether a magnet has a net moment or is an antiferromagnet in 124 of 135, missed measured ordered moments by 0.4 μB on average, and gave an order to 9 of 22 that really have none. Its competing phases and elements may have used any of our builds. Put on one zero, their energies agreed within 0.13 meV per atom in nine of ten, but about one magnetic run in fifty ended in another state."}, "notes": ["The moments are spins alone, and a site's is that within a sphere whose radius is about 0.4 of its atom's shortest bond.", "A label such as Se2 counts that element's sites, in the structure's order."], "caution": "Some of these results are doubtful; see the notes after them.", "values": {"magnetic_order": "antiferromagnetic", "kind_of_order_is_decided_in_this_method": true, "net_moment_μB_per_formula_unit": 0.0, "site_moments_μB": {"Cu": [0.31, -0.31], "Se2": [0.14, -0.14, 0.0]}, "list_of_orders": [{"order": "the ground state's order (spins opposed in 2/3 of the Cu–Cu pairs at 3.80 Å, all at 6.23 Å and 1/3 at 6.59 Å)", "energy_meV_per_magnetic_atom": -1.1}, {"order": "spins opposed in 2/3 of the Cu–Cu pairs at 3.80 Å, none at 6.23 Å and 1/3 at 6.59 Å", "energy_meV_per_magnetic_atom": -0.9}, {"order": "parallel spins", "energy_meV_per_magnetic_atom": 0}, {"order": "spins opposed in none of the Cu–Cu pairs at 3.80 Å, all at 6.23 Å and none at 6.59 Å", "energy_meV_per_magnetic_atom": 0.5}]}, "structure": {"cell": {"a": 7.606, "c": 6.227}, "sites": [["Cu", "3e", 0.5, 0, 0], ["P", "2d", "1/3", "2/3", 0.3742], ["Se", "2d", "1/3", "2/3", 0.7157], ["Se", "6i", 0.1813, 0.8187, 0.2126]], "relaxed_in": "r²SCAN+rVV10", "starting_structure": "a calculated one from the Open Quantum Materials Database"}, "ground_state": {"method": "r²SCAN+rVV10", "program": "dft", "energy_above_hull_meV_per_atom": 71}, "notes_on_the_results": {"notes": ["By their coarse meshes of k-points, the list's energies can be several meV off.", "The crystal's relaxation moved far from the starting structure.", "The crystal's strongest bonds, judged by their lengths, formed layers before its relaxation, and now form a three-dimensional network.", "Spins are opposed in 2/3 of the Cu–Cu pairs at 3.80 Å.", "This is the lowest state found from 12 collinear starts. The list's distances and energies, per Cu, are from rougher runs with fewer k-points, on the structure relaxed from parallel spins. With the full k-points, and relaxed only where that promised a gain, this state lies 1.2 meV per Cu below parallel spins. Relaxing this order promised next to no gain, so its structure is the one to which the parallel start relaxed. The list leaves out further states, from +3.1 up.", "Calculated moments can open a gap as narrow as this crystal's in one that is really a metal, as r²SCAN's do in TaSe₂, though a real gap may also be wider."]}}